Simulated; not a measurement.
{"formula": "Ca6RuO8", "space_group": "Fm-3m", "property": "infrared spectrum", "method": {"name": "PBEsol+U (U = 3.5 eV on Ru), from the harmonic vibrations at Γ and the Born charges", "program": "dft", "known_error": "In our tests of r²SCAN on 200 measured infrared and Raman lines of 41 crystals, half of the frequencies were within 1.6% and nine in ten within 7%, soft ones worst, but no intensity was compared with a measurement; none of those tests was in PBEsol+U."}, "notes": ["By symmetry, the optical modes are A1g + Eg + 2T2g, seen in Raman spectra alone; 6T1u, seen in infrared spectra alone; and A2u + Eu + T1g + 3T2u, seen in neither.", "The magnetic order has less symmetry than the atoms, and the modes are averaged over its domains, so any splitting that it causes is left out.", "The lines are at their harmonic, transverse frequencies. Stability away from Γ wasn't calculated. Only some are described one by one, mostly the strongest. Intensities are areas, averaged over directions and for a mole of the formula as it's written. A relative one has the largest as 100, and is null where symmetry forbids the line. Only the main shares of the kinetic energy are given. A line with no motion named may still stretch bonds.", "The remaining notes are on the crystal's structure and ground state.", "r²SCAN can choose the wrong magnetic order, or give one to a crystal that really has none."], "caution": "The crystal's structure or ground state is in some doubt; see the notes after the results.", "structure": {"cell": {"a": 9.432}, "sites": [["Ca", "24d", 0, 0.25, 0.25], ["Ru", "4a", 0, 0, 0], ["O", "8c", 0.25, 0.25, 0.25], ["O", "24e", 0.2182, 0, 0]], "relaxed_in": "r²SCAN", "starting_structure": "a calculated one, made by putting other elements into a structure from the Materials Project or the Crystallography Open Database and relaxing it with the learned potential PET-OMat"}, "values": {"infrared_active_lines": 6, "strongest_line_cm-1": 334, "its_intensity_km_per_mol": 4374, "total_intensity_km_per_mol": 10219, "highest_polar_longitudinal_frequency_cm-1": 583, "lines": [{"frequency_cm-1": 136, "symmetry": "T2u", "relative_intensity": null, "raman_active": false, "kinetic_energy": "Ca 98%"}, {"frequency_cm-1": 177, "symmetry": "T1u", "relative_intensity": 12, "raman_active": false, "kinetic_energy": "Ru 47%, Ca 37%, O 16%"}, {"frequency_cm-1": 270, "symmetry": "T1u", "relative_intensity": 23, "raman_active": false, "kinetic_energy": "Ca 85%"}, {"frequency_cm-1": 303, "symmetry": "T1u", "relative_intensity": 38, "raman_active": false, "kinetic_energy": "Ca 91%"}, {"frequency_cm-1": 334, "symmetry": "T1u", "relative_intensity": 100, "raman_active": false, "kinetic_energy": "O 78%, Ca 21%"}, {"frequency_cm-1": 396, "symmetry": "T1u", "relative_intensity": 6, "raman_active": false, "kinetic_energy": "O 95%", "motion": "bends RuO₆ groups"}, {"frequency_cm-1": 445, "symmetry": "T1u", "relative_intensity": 54, "raman_active": false, "kinetic_energy": "O 61%, Ru 25%", "motion": "stretches Ru–O antisymmetrically"}, {"frequency_cm-1": 551, "symmetry": "A1g", "relative_intensity": null, "raman_active": true, "kinetic_energy": "O 100%", "motion": "stretches Ru–O symmetrically"}], "all_absorbing_lines_cm-1": [177, 270, 303, 334, 396, 445], "their_relative_intensities": [12, 23, 38, 100, 6, 54]}, "ground_state": {"method": "r²SCAN", "program": "dft", "energy_above_hull_meV_per_atom": 10, "magnetic_order": "antiferromagnetic"}, "notes_on_the_results": {"notes": ["Perturbation theory here doesn't take r²SCAN with spin, so the crystal was relaxed again in PBEsol+U, with a U of 3.5 eV on Ru. These results are for that crystal, and the structure that is given is the one from which it began. The new cell is 1.6% smaller, and its gap on the k-mesh is 1.29 eV.", "The Born charges, as means over directions and each element's atoms, are 2.38 for Ca, 3.17 for Ru and −2.18 for O. A flat surface's strongest phonon polariton, at which the permittivity is −1, lies at 549 cm⁻¹.", "The remaining notes are on the crystal's structure and ground state.", "In its magnetic order, a distortion strains the crystal by up to 0.5% and shifts atoms by up to 0.05 Å, which is averaged out in the structure that is given.", "Without a U, the gap in r²SCAN of a compound with moments on an open d shell can be several times too narrow.", "The ground state leaves out spin–orbit coupling, which is strong on Ru, and can change or remove the moments, and with them the order and any gap."]}, "run_times": {"this_property": ["PBEsol+U single point, 2 runs (30 atoms, 36 k-points, spin-polarised): 34 to 38 s each on 4 vCPUs (AMD EPYC).", "PBEsol+U single point (30 atoms, 96 k-points, spin-polarised): 11 s on 16 vCPUs (AMD EPYC).", "PBEsol+U search for the lowest filling of the orbitals (30 atoms, 8 k-points, spin-polarised, light settings): 2.0 min on 4 vCPUs (AMD EPYC).", "PBEsol+U relaxation (30 atoms, 36 k-points, spin-polarised, 5 steps): 33 s on 16 vCPUs (Intel Xeon).", "PBEsol+U single point with band energies, 3 runs (30 atoms, 96 k-points, spin-polarised): from 11 s (bands at 7 k-points) to 18 s (bands at 43 k-points) on 16 vCPUs (AMD EPYC), summing to 46 s.", "PBEsol+U DFPT Γ-point phonons, permittivity and Born charges with their ground state (30 atoms, 64 k-points, 64-point k-mesh for the field's response in a reduced basis, spin-polarised): 42 min on 16 vCPUs (Intel Xeon).", "Together these used 12 vCPU-hours."]}}